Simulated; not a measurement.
{"formula": "ZrFe2", "space_group": "Fd-3m", "property": "Raman spectrum", "method": {"name": "harmonic modes at Γ, from force constants by displacements in r²SCAN", "program": "The DFT code, with our own scripts for the modes and their symmetries", "known_error": "In our tests on 8 metals, half of 23 measured Raman lines were met within 2.1%, but three were 13 to 15% off."}, "notes": ["The lines' areas aren't calculated.", "Scattering by magnons is left out.", "The k-points can move a metal's low modes far: in our tests a denser mesh raised one by half in one metal, and made a large imaginary one real in another.", "The remaining notes are on the crystal's structure and ground state.", "r²SCAN can give a metal moments that are too large, or that the real one lacks, and can choose the wrong order."], "caution": "Some of these results are doubtful; see the notes after them.", "values": {"lines_allowed_by_symmetry": 1, "strongest_line_cm-1": 205, "strongest_line_percent_of_area": null, "strongest_line_efficiency_1e-9_per_cm_per_sr": null, "total_efficiency_1e-9_per_cm_per_sr": null, "lines": [{"frequency_cm-1": 205, "symmetry": "T2g", "kinetic_energy_and_motion": "Zr 100%"}], "optical_modes_by_where_symmetry_allows_them": {"Raman": "T2g", "infrared": "2T1u", "neither Raman nor infrared": "A2u + Eu + T2u"}}, "structure": {"origin_choice": 2, "cell": {"a": 7.101}, "sites": [["Zr", "8a", 0.125, 0.125, 0.125], ["Fe", "16d", 0.5, 0.5, 0.5]], "relaxed_in": "r²SCAN", "starting_structure": "a measured one from the Crystallography Open Database"}, "ground_state": {"method": "r²SCAN", "program": "dft", "energy_above_hull_meV_per_atom": 0, "magnetic_order": "ferrimagnetic"}, "notes_on_the_results": {"notes": ["In r²SCAN the crystal has no gap, so any laser would be in resonance.", "A separate calculation of its harmonic spectrum, by frozen waves, found no imaginary mode at its own wavevectors."]}, "run_times": {"this_property": ["r²SCAN finite-difference Γ-point phonons with their ground state (6 atoms, 1,024 k-points, spin-polarised): 74 s on 16 vCPUs (AMD EPYC)."]}}